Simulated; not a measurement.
{"formula": "MgMoO4", "space_group": "P2/c", "property": "point defect", "of": {"defect": "interstitial H"}, "method": {"name": "HSE06 supercell at one k-point, with the atoms held where r²SCAN left them after a search in PBEsol, and corrected for its size", "program": "VASP 6.6.1, with our DFT code for the band gap and the permittivities, and pydefect 0.10.1 for the correction", "known_error": "This sort of defect wasn't checked systematically, but donors' levels deeper than 0.1 eV were 0.3 eV from measured ones on average, and anion vacancies' 0.5 eV."}, "notes": ["Charges from +1 to −1 were calculated, in a supercell of 96 atoms whose images lie 11.0 Å apart. There, at one mean-value k-point, away from Γ, VASP relaxed twelve defect structures with PBEsol, and then, with r²SCAN, the best at each charge that the defect held. A relaxation stops, often at its first step in the second functional, once it is predicted to gain under 4 meV more in the first or 8 meV in the second, and that gain is counted. One that runs out of steps may have up to 50 meV left. The size correction (after Kumagai and Oba) uses a static permittivity of 11.3 to 19.8 by axis.", "Only its likeliest places were calculated, so a lower one may have been missed. Only the nearest neighbours are listed, so longer bonds may be left out.", "In such a compound of Mo, HSE06's gap may be too wide as well as too narrow, and the levels' depths err with it.", "The remaining notes are on the crystal's structure and ground state.", "The gap in r²SCAN is typically 20 to 30% too narrow, by our tests."], "caution": "Some of these results are doubtful; see the notes after them.", "structure": {"cell": {"a": 4.691, "b": 5.701, "c": 4.884, "beta": 89.98}, "sites": [["Mg", "2e", 0, 0.177, 0.25], ["Mo", "2f", 0.5, 0.6895, 0.25], ["O", "4g", 0.2438, 0.1217, 0.5975], ["O", "4g", 0.2836, 0.3931, 0.0591]], "relaxed_in": "r²SCAN", "starting_structure": "a calculated one from the Materials Cloud three-dimensional crystals database, as copied in the data set Massive Atomic Diversity"}, "values": {"host_band_gap_eV": 3.95, "stable_charges": [1, 0], "further_charges_may_be_stable": true, "transition_levels": [{"charges": "+1/0", "above_valence_band_eV": null, "below_conduction_band_eV": null}]}, "ground_state": {"method": "r²SCAN", "program": "our DFT code", "energy_above_hull_meV_per_atom": 6, "magnetic_order": "none"}, "notes_on_the_results": {"notes": ["VASP then ran HSE06 on two of the defect's structures and on the perfect cell, with the atoms held. Those are the states that were stable in r²SCAN or might become so, and the hybrid hasn't tested any other charge. The valence-band top is the perfect cell's highest level, moved by r²SCAN's step from its k-point to the true top, and the gap of 3.9 eV is HSE06's by our DFT code.", "As the Fermi level rises through the gap, the defect's charge goes from +1 to 0. (+1/0) isn't settled: at a charge of 0, the study in r²SCAN, with self-interaction taken out, traps its electron, and the hybrid binds it less than that study does, and by under 0.6 eV if at all, on a structure from that study. It isn't known whether the defect can turn negative.", "Counting from the valence-band top, the study from r²SCAN's energies, in the same gap, has (+1/0) at 3.06 eV. That study's energy at a charge of 0 isn't plain r²SCAN's, whose self-interaction tends to spread a carrier. The trapped electron's energy is taken from its orbital, as calculated in the same structure without that carrier.", "At a charge of +1, it has 1 O at 1.03 Å.", "With self-interaction taken out, the study in r²SCAN traps an electron 0.89 eV from the conduction-band bottom, at a charge of 0. Methods can differ by half an eV or more on such a carrier, even on one structure.", "These further numbers aren't settled. A state at a charge of 0 isn't counted, since a carrier is bound less than in r²SCAN with its self-interaction taken out. If it is counted, then by HSE06's own states, at +1 and 0, (+1/0) lies 0.56 eV below the conduction-band bottom.", "No starting structure put a second electron into the first one's distortion, so a state with two may lie lower than any here, which would deepen its level or add one.", "The remaining notes are on the crystal's structure and ground state.", "The crystal lies 6 meV per atom above another structure of this formula, a measured one (COD 2300504) in space group C2/m."]}, "run_times": {"this_property": ["Our DFT code, r²SCAN single point (12 atoms, 72 k-points): 7 s on 4 vCPUs (AMD EPYC).", "Our DFT code, HSE06 single point with band energies (12 atoms, 72 k-points, bands at 5 k-points): 58 s on 16 vCPUs (AMD EPYC).", "Our DFT code, r²SCAN single point with band energies (12 atoms, 160 k-points, bands at 4 k-points): 10 s on 4 vCPUs (AMD EPYC).", "Our DFT code, r²SCAN DFPT Γ-point phonons, permittivity and Born charges with their ground state (12 atoms, 108 k-points, further k-points of its own for the field's response): 21 s on 16 vCPUs (Intel Xeon).", "pydefect, finite-size charge corrections, 21 runs: 2 to 4 s each on 4 vCPUs, summing to 56 s.", "Its runs, timed or not, include those on the perfect crystal, and the semilocal search for the defect's structures."]}}